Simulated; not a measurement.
{"property": "adsorption energy", "adsorbate": "benzaldehyde", "adsorbate_name": "benzaldehyde", "adsorbate_formula": "C7H6O", "surface": "Ru(0001), with a full layer of H in fcc hollows", "series": ["Adsorption of aldehydes and ketones on Ru(0001), with a full layer of H in fcc hollows, changing the groups on the carbonyl", "Adsorption of substituted benzenes on Ru(0001), with a full layer of H in fcc hollows, changing the substituent", "Adsorption of benzaldehyde on Ru(0001), changing how the surface is ended"], "definition": "The energy of the slab with one adsorbate, less those of the relaxed clean slab and the free adsorbate, so that a negative one means binding. It has no zero-point, thermal or spin–orbit term.", "method": "Plane-wave PAW DFT, with a dipole correction and Gaussian smearing of 0.2 eV, extrapolated to none. r²SCAN+rVV10 relaxed the slabs at a cutoff of 570 eV with a shifted 2×2 mesh, and their energies are single points with a shifted 3×3 mesh. rev-vdW-DF2 and vdW-DF2 each relaxed the lowest structure and its references again, with no search of its own (so a looser form may be lower in it) and with the slab scaled to its own lattice, at 510 eV (570 for vdW-DF2). The free adsorbate is in a box, at Γ with 0.01 eV of smearing, relaxed from a conformer that the learned potential OrbMol chose. The DFT code's cutoffs are the middle of a smooth edge, and its single points have its search for lower electronic states. The slab's runs have no spin.", "slab": "The slab was cut from the bulk crystal, with 4 atomic layers. The lowest 2 are held at the bulk's places. Its cell has 64 Ru and 16 H, and one adsorbate on one side, which is 0.99 per nm².", "search": "The learned potential PET-MAD with D3 and another learned potential proposed poses from 240 starts and 64 further moves. DFT took a few steps in 10 trials, and went on to relax 5. The search was for the whole molecule, and didn't look for its reactions, whose products may lie much lower. Starts were put in contact, so a barrier may lie between the gas and a structure here.", "known_errors": "This sort of face wasn't checked against measurements. On others r²SCAN+rVV10 mostly bound small adsorbates too strongly, with mean errors of 23% for atoms, radicals and CO on bare metals, 31% for other molecules there and 41% on bare conducting compounds. Against the RPA on its own structures, on Cu, Ru, Mo and TiN, r²SCAN+rVV10 bound molecules more strongly by 0.42 eV on average (44%, in 38 cases), and atoms and radicals by 0.45 eV (12%, in 17). rev-vdW-DF2 did so by 21% and 13%. In 70 random cases, two searches that were at least as thorough as this one differed by over 0.05 eV in five (by up to 1.2 eV, or about 50%), and in a sixth only one of them found a minimum with the molecule whole. So a lower structure is missed in a few per cent or more. In 25 cases, 1.3 to 2 times the area moved the energy by 0.02 eV on average (1%), and 0.19 at most. On ten metallic faces two more held layers moved CO's and O's energies by 0.06 eV on average (2%), and by 0.13 at most.", "adsorption_energy_eV": {"r²SCAN+rVV10": -0.71, "rev-vdW-DF2": -0.58, "vdW-DF2": -0.55}, "agreement": "The 3 functionals agree on the sign. They span 0.16 eV, or 23% of r²SCAN+rVV10's value.", "log10_of_the_desorption_rate_per_s": {"about": "Only an estimate, which takes the binding energy for the barrier. Its prefactor of 1e16 per second is assumed, and could be off by two or three powers of ten. Each 0.1 eV of error in the energy is about another, and r²SCAN+rVV10 mostly binds too strongly, so the true rate is probably higher, and may lie outside the range. A reaction may come first.", "150 °C": {"r²SCAN+rVV10": 8, "range_over_the_functionals": [8, 9]}, "300 °C": {"r²SCAN+rVV10": 10, "range_over_the_functionals": [10, 11]}}, "in_r²SCAN+rVV10": {"geometry": {"about": "A bond here is a distance within 0.4 Å of the sum of two covalent radii, or 0.3 Å with H.", "binding": "No atom of it is within bonding distance of the surface, and it has no ordinary hydrogen bond.", "pair_that_comes_nearest_to_a_bond_ang": {"adsorbate O to surface Ru": 3.6}, "height_of_its_lowest_O_over_the_outermost_Ru_ang": 3.57, "largest_move_in_the_slab_but_for_H_ang": {"Ru": 0.0}, "shortest_distance_to_its_periodic_images_ang": 5.07}, "parts_of_the_energy_eV": {"straining_the_slab": 0.0, "straining_the_adsorbate": 0.0, "between_its_periodic_images_without_the_slab": -0.02, "joining_the_two_in_those_shapes": -0.69}, "rVV10's_term_within_the_whole_eV": -0.52, "bader_charges_e": {"net_on_the_adsorbate's_atoms": -0.01}, "dipole_of_the_free_adsorbate_debye": 3.53, "work_function_clean_and_covered_eV": [5.08, 4.85], "d_band_centre_of_the_clean_site_from_the_fermi_level_eV": {"Ru": -1.82}, "other_relaxed_structures": [{"binding": "It has become C7H8O (with H2 from the slab, with no bond to the surface). Within the slab 6 Ru–H bonds opened.", "energy_from_the_same_zero_eV": -0.53}], "structure": {"about": "In Å, from the slab's nearest atom, with z along the outward normal.", "cell_ang": [[10.788, 0.0, 0.0], [-5.394, 9.343, 0.0], [0.0, 0.0, 28.0]], "adsorbate": ["O 2.30 -1.35 2.54", "C 1.18 -0.90 2.62", "C -0.05 -1.71 2.70", "C 0.02 -3.11 2.70", "C -1.15 -3.86 2.74", "C -2.38 -3.22 2.79", "C -2.46 -1.83 2.79", "C -1.29 -1.08 2.75", "H 1.00 0.20 2.62", "H 0.99 -3.58 2.65", "H -1.10 -4.94 2.73", "H -3.29 -3.80 2.81", "H -3.42 -1.33 2.82", "H -1.33 0.01 2.73"], "nearest_atoms_of_the_slab": ["H 0.00 0.00 0.00", "H 1.34 -2.36 -0.01", "H 2.69 0.01 0.00", "H 0.01 -4.69 0.00", "H -2.71 -4.69 0.00", "H -1.35 -2.34 -0.01", "H -4.05 -2.35 0.00", "H -2.70 0.00 0.00", "H 4.05 -2.34 0.01", "H 2.69 -4.67 0.01", "H 1.35 2.33 0.01", "H -1.35 -7.01 0.01", "H -1.35 2.33 0.01", "Ru 2.69 -1.56 -1.03", "H -5.39 -4.68 0.01", "H -5.40 -0.01 0.01", "Ru 1.34 -3.90 -1.03", "Ru 1.34 0.77 -1.03", "Ru 0.00 -1.56 -1.03", "Ru -1.35 -3.90 -1.03", "Ru -2.70 -1.56 -1.03", "Ru -1.35 0.77 -1.03"]}}, "as_the_other_functionals_relaxed_it": {"rev-vdW-DF2": {"lattice_longer_by_percent": 0.5, "distance_from_its_C_to_Ru_ang": 3.82}, "vdW-DF2": {"lattice_longer_by_percent": 3.6, "distance_from_its_O_to_Ru_ang": 3.87}}, "orbital_levels_from_the_vacuum_eV": {"about": "An empty level within 1.2 eV of the vacuum is left out.", "r²SCAN+rVV10": {"free_adsorbate": {"highest_filled": -6.21, "lowest_empty": -2.72}}}, "runs_below": "They are those on the slab with its adsorbate, and any that ran out of memory. The references' had like inputs, and are left out with their warnings. The first steps were stopped after six on purpose, which the DFT code can call a failure.", "run_times": ["relaxations with a learned potential, and not DFT (94 atoms): 46 s on one shared H100.", "search for poses with the learned potential PET-MAD-S 1.6.0 and D3 (94 atoms): 1,279 s on 16 vCPUs (AMD EPYC).", "r²SCAN+rVV10 first steps from several poses in the DFT code, 3 runs (94 atoms): 905 to 960 s each on 8 vCPUs (AMD EPYC, Intel Xeon).", "r²SCAN+rVV10 relaxation, 5 runs (94 atoms): 112 to 3,080 s each on 8 vCPUs (AMD EPYC, Intel Xeon).", "r²SCAN+rVV10 single point, 5 runs (94 atoms): 380 to 1,028 s each on 8 vCPUs (AMD EPYC, Intel Xeon).", "rev-vdW-DF2 relaxation (94 atoms): 1,181 s on 8 vCPUs (Intel Xeon).", "rev-vdW-DF2 single point (94 atoms): 122 s on 8 vCPUs (AMD EPYC).", "vdW-DF2 relaxation (94 atoms): 1,676 s on 8 vCPUs (AMD EPYC).", "vdW-DF2 single point (94 atoms): 213 s on 8 vCPUs (Intel Xeon)."]}